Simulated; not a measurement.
{"formula": "Y", "space_group": "Fmm2", "property": "orbital make-up of the electronic states", "method": {"name": "r²SCAN, with Löwdin's projections of the states", "program": "our DFT code", "known_error": "In our tests on 61 crystals, our DFT code and VASP agreed within 0.05 eV on a centre and 1 point on a share nine times in ten, but another choice of orbitals often changes a share by 10 to 60% of itself, and typically moves a centre by 0.1 eV, or by 0.3 for an early metal's d and 0.7 for a metal's p."}, "notes": ["Our DFT code projects the states on free atoms' orbitals, made orthogonal by Löwdin's method, and our own script averages over energy, so counts and shares are approximate.", "A shell's centre is the mean energy of the middle 80% of its filled states, over all its element's atoms, and its marks are the means around their 10% and 90% points. Its count includes its share of the bonds, so a formally empty shell has one too.", "Energies are from the Fermi level, and states are counted down to −17 eV. A shell may have gaps between its marks, so its centre is a mean and needn't be a level. Weight in a distant band can pull a mark far out, and the centre too.", "Densities of states are of both spins, and are converged to about 5%, except beside narrow peaks and in dips. Those at the Fermi level are averaged over about 0.1 eV, so beside a steep edge they take in its tail.", "The rest of the states lies in shells that aren't named, such as most elements' outer s, or in no orbital, as between the atoms. Most metals' empty p shells aren't projected on, so their neighbours' counts and shares take in part of that weight.", "The d shell of Y is wide enough to take in part of the neighbours' states, so its weight in the filled states and at the Fermi level can be too high."], "caution": "The crystal's structure or ground state is in some doubt; see the notes after the results.", "structure": {"cell": {"a": 3.691, "b": 17.63, "c": 6.181}, "sites": [["Y", "4a", 0, 0, 0], ["Y", "8c", 0, 0.1641, 0.3399]], "relaxed_in": "r²SCAN", "starting_structure": "a calculated one from the Open Quantum Materials Database"}, "values": {"filled_shells": {"Y 4d": {"electrons_per_atom": 2.0, "centre_eV": -0.98, "lower_mark_eV": -2.0, "upper_mark_eV": -0.2}}, "states_at_the_fermi_level_per_eV_per_atom": 1.1, "mean_states_per_eV_per_atom_in_ranges_from_the_fermi_level": {"−1.5 to 0 eV": 1.18, "−0.3 to 0 eV": 1.03, "0 to 0.3 eV": 1.15, "0 to 1.5 eV": 1.56}, "shares_at_the_fermi_level_percent": {"Y 4d": 86, "the rest": 14}, "states_at_the_fermi_level_per_eV_per_atom_of_its_element": {"Y 4d": 0.94}}, "ground_state": {"method": "r²SCAN", "program": "our DFT code", "energy_above_hull_meV_per_atom": 49, "magnetic_order": "antiferromagnetic"}, "notes_on_the_results": {"notes": ["Within 1.5 eV of the Fermi level the density of states, per eV and atom and averaged over about 0.1 eV, is highest (2.00) at +1.40 eV. Within 1.5 eV of the Fermi level it is lowest (0.95) at the lower end of that range.", "The remaining notes are on the crystal's structure and ground state.", "Another structure of this formula, a measured one (COD 9010984) in space group P6_3/mmc, lies 49 meV per atom below the crystal.", "DFT often gives a metal weak moments that the real one lacks, so this one's may not be real.", "In its magnetic order, a distortion shifts atoms by up to 0.01 Å, which is averaged out in the structure that is given."]}, "run_times": {"this_property": ["Our DFT code, r²SCAN single point with density of states (12 atoms, 363 k-points, 1,323-point k-mesh for the density of states, spin-polarised): 17 min on 16 vCPUs (Intel Xeon)."]}}